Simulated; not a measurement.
{"material": "amorphous Mg₀.₅Zn₀.₅O₀.₇₃N₀.₁₈ on 4H-SiC", "family": "amorphous insulators on GaN and silicon carbide", "design": {"channel": "4H-SiC", "host": "Mg", "guest": "Zn", "share": 0.5, "nitrogen": 0.2}, "what": "one periodic stack of amorphous Mg₀.₅Zn₀.₅O₀.₇₃N₀.₁₈ and 4H-SiC(0001), with two interfaces", "formula": "Mg34Zn34C120H24N14O59Si120", "method": "Quenched from the melt with the learned potential PET-MAD, and partly relaxed in r²SCAN with the channel's inner planes held. The barriers use this stack's line-up, HSE06 edges for the channel, and dielectric-dependent PBE0 edges for the vibrating glass. The channel is two mirrored halves, whose backs are capped with hydrogen and face each other across a gap.", "check_against_measurements": {"summary": "Barriers for holes were compared with 18 photoemission values from three groups, mostly of simple oxides on GaN. A change of insulator within one group's values was 0.63 eV off, against 1.03 eV for predicting no change, but among the metal oxides alone it was hardly better than predicting no change. Barriers for electrons failed the same check (1.6 eV off, no better than no change), and oxynitrides, the interface's own dipole and the other properties are unchecked.", "properties": {"barrier for holes": {"bar": "missed, with an error in a change of 0.63 eV, where 0.5 was allowed and predicting no change gives 1.03", "least_change_taken_as_resolved": "0.65 eV"}}, "failed": {"barrier for electrons": "an error in a change of 1.63 eV, against a bar of 0.50 and 1.60 for predicting no change"}}, "known_limit": "Against 12 measured cases on GaN and SiC, ten of this method's conduction edges were within about 0.8 eV, as often high as low. MgO's was about 3 eV too low, and that of an oxide of Al and Ti 1.5 eV too high. So a change in the barrier for electrons between insulators was no better than predicting none.", "caveats": ["By our own rule, a cell is partly crystallised if its cations' strongest Bragg peak is over half a perfect crystal's. Glassy ones have 0.15 to 0.4 of it, and some lie between.", "The hybrid's gaps of these glasses can miss those of real films by about 2 eV either way. Silica's is 9.9 eV against a measured 8.9 (Afanas'ev and Stesmans, 2000), and MgO's barriers on GaN are 2.3 eV for holes and 0.1 for electrons, against a measured 1.2 and 2.8 (Supardan and colleagues, 2019)."], "quench_ps": 14.1, "partly_crystallised": false, "strongest_bragg_peak_of_the_cations": 0.241, "barriers_ev": {"electrons": null, "holes": null}, "r2scan_gap_at_one_k_point_ev": 0.013, "largest_force_left_ev_angstrom": 0.073, "structure_from_learned_potential": {"lattice_angstrom": [[9.228, 5.328, 0.0], [-9.228, 5.328, 0.0], [0.0, 0.0, 48.364]], "sites_fractional": [["Si", 0.9987, 0.505, 0.5685], ["Si", 0.1671, 0.8373, 0.5656], ["Si", 0.0032, 0.0048, 0.5675], ["Si", 0.168, 0.3357, 0.5694], ["Si", 0.3287, 0.6711, 0.5697], ["Si", 0.3357, 0.1691, 0.567], ["Si", 0.4963, 0.5029, 0.5656], ["Si", 0.6657, 0.8353, 0.5701], ["Si", 0.5054, 0.0043, 0.5669], ["Si", 0.6687, 0.3353, 0.5659], ["Si", 0.8292, 0.6682, 0.5661], ["Si", 0.8387, 0.17, 0.567], ["C", 0.1649, 0.6698, 0.5537], ["C", 0.3366, 0.0033, 0.5535], ["C", 0.1691, 0.1687, 0.5539], ["C", 0.3313, 0.5045, 0.554], ["C", 0.5, 0.8353, 0.5546], ["C", 0.5009, 0.3358, 0.5536], ["C", 0.665, 0.6695, 0.5537], ["C", 0.8342, 0.0007, 0.5544], ["C", 0.6702, 0.1698, 0.5534], ["C", 0.8321, 0.5032, 0.5534], ["C", 0.9982, 0.835, 0.5538], ["C", 0.0017, 0.3381, 0.5542], ["Si", 0.1667, 0.6667, 0.5151], ["Si", 0.334, 0.0003, 0.5147], ["Si", 0.1669, 0.1673, 0.5152], ["Si", 0.3324, 0.5011, 0.5154], ["Si", 0.4999, 0.8331, 0.5157], ["Si", 0.4998, 0.3337, 0.5147], ["Si", 0.6662, 0.6676, 0.5149], ["Si", 0.8332, 0.9999, 0.5154], ["Si", 0.6675, 0.1669, 0.5147], ["Si", 0.8334, 0.5005, 0.5147], ["Si", 0.9994, 0.8335, 0.5147], ["Si", 0.0007, 0.3344, 0.5155], ["C", 0.1667, 0.5, 0.5017], ["C", 0.3333, 0.8333, 0.5017], ["C", 0.1667, 1.0, 0.5017], ["C", 0.3333, 0.3333, 0.5017], ["C", 0.5, 0.6667, 0.5017], ["C", 0.5, 0.1667, 0.5017], ["C", 0.6667, 0.5, 0.5017], ["C", 0.8333, 0.8333, 0.5017], ["C", 0.6667, 1.0, 0.5017], ["C", 0.8333, 0.3333, 0.5017], ["C", 0.0, 0.6667, 0.5017], ["C", 0.0, 0.1667, 0.5017], ["Si", 0.1667, 0.5, 0.4625], ["Si", 0.3333, 0.8333, 0.4625], ["Si", 0.1667, 1.0, 0.4625], ["Si", 0.3333, 0.3333, 0.4625], ["Si", 0.5, 0.6667, 0.4625], ["Si", 0.5, 0.1667, 0.4625], ["Si", 0.6667, 0.5, 0.4625], ["Si", 0.8333, 0.8333, 0.4625], ["Si", 0.6667, 1.0, 0.4625], ["Si", 0.8333, 0.3333, 0.4625], ["Si", 0.0, 0.6667, 0.4625], ["Si", 0.0, 0.1667, 0.4625], ["C", 0.1667, 0.6667, 0.4495], ["C", 0.3333, 0.0, 0.4495], ["C", 0.1667, 0.1667, 0.4495], ["C", 0.3333, 0.5, 0.4495], ["C", 0.5, 0.8333, 0.4495], ["C", 0.5, 0.3333, 0.4495], ["C", 0.6667, 0.6667, 0.4495], ["C", 0.8333, 0.0, 0.4495], ["C", 0.6667, 0.1667, 0.4495], ["C", 0.8333, 0.5, 0.4495], ["C", 0.0, 0.8333, 0.4495], ["C", 0.0, 0.3333, 0.4495], ["Si", 0.1667, 0.6667, 0.4104], ["Si", 0.3333, 0.0, 0.4104], ["Si", 0.1667, 0.1667, 0.4104], ["Si", 0.3333, 0.5, 0.4104], ["Si", 0.5, 0.8333, 0.4104], ["Si", 0.5, 0.3333, 0.4104], ["Si", 0.6667, 0.6667, 0.4104], ["Si", 0.8333, 0.0, 0.4104], ["Si", 0.6667, 0.1667, 0.4104], ["Si", 0.8333, 0.5, 0.4104], ["Si", 0.0, 0.8333, 0.4104], ["Si", 0.0, 0.3333, 0.4104], ["C", 1.0, 0.5, 0.3975], ["C", 0.1667, 0.8333, 0.3975], ["C", 0.0, 0.0, 0.3975], ["C", 0.1667, 0.3333, 0.3975], ["C", 0.3333, 0.6667, 0.3975], ["C", 0.3333, 0.1667, 0.3975], ["C", 0.5, 0.5, 0.3975], ["C", 0.6667, 0.8333, 0.3975], ["C", 0.5, 1.0, 0.3975], ["C", 0.6667, 0.3333, 0.3975], ["C", 0.8333, 0.6667, 0.3975], ["C", 0.8333, 0.1667, 0.3975], ["Si", 1.0, 0.5, 0.3584], ["Si", 0.1667, 0.8333, 0.3584], ["Si", 0.0, 0.0, 0.3584], ["Si", 0.1667, 0.3333, 0.3584], ["Si", 0.3333, 0.6667, 0.3584], ["Si", 0.3333, 0.1667, 0.3584], ["Si", 0.5, 0.5, 0.3584], ["Si", 0.6667, 0.8333, 0.3584], ["Si", 0.5, 1.0, 0.3584], ["Si", 0.6667, 0.3333, 0.3584], ["Si", 0.8333, 0.6667, 0.3584], ["Si", 0.8333, 0.1667, 0.3584], ["C", 0.1667, 0.6667, 0.3453], ["C", 0.3333, 0.0, 0.3453], ["C", 0.1667, 0.1667, 0.3453], ["C", 0.3333, 0.5, 0.3453], ["C", 0.5, 0.8333, 0.3453], ["C", 0.5, 0.3333, 0.3453], ["C", 0.6667, 0.6667, 0.3453], ["C", 0.8333, 0.0, 0.3453], ["C", 0.6667, 0.1667, 0.3453], ["C", 0.8333, 0.5, 0.3453], ["C", 0.0, 0.8333, 0.3453], ["C", 0.0, 0.3333, 0.3453], ["H", 0.1667, 0.6667, 0.3232], ["H", 0.3333, 0.0, 0.3232], ["H", 0.1667, 0.1667, 0.3232], ["H", 0.3333, 0.5, 0.3232], ["H", 0.5, 0.8333, 0.3232], ["H", 0.5, 0.3333, 0.3232], ["H", 0.6667, 0.6667, 0.3232], ["H", 0.8333, 0.0, 0.3232], ["H", 0.6667, 0.1667, 0.3232], ["H", 0.8333, 0.5, 0.3232], ["H", 0.0, 0.8333, 0.3232], ["H", 0.0, 0.3333, 0.3232], ["Si", 0.9941, 0.4966, 0.999], ["Si", 0.1624, 0.8325, 0.9978], ["Si", 0.0003, 0.0037, 0.0004], ["Si", 0.1629, 0.3333, 0.9991], ["Si", 0.3308, 0.6668, 0.0004], ["Si", 0.3329, 0.1684, 0.9997], ["Si", 0.4973, 0.501, 0.0001], ["Si", 0.664, 0.8351, 0.0006], ["Si", 0.4958, 0.9992, 0.9995], ["Si", 0.662, 0.3345, 0.9994], ["Si", 0.8283, 0.6723, 0.0001], ["Si", 0.8303, 0.1668, 0.999], ["C", 0.1631, 0.6656, 0.0124], ["C", 0.3303, 1.0, 0.0126], ["C", 0.1666, 0.1692, 0.013], ["C", 0.3299, 0.4997, 0.0129], ["C", 0.4971, 0.8339, 0.0133], ["C", 0.4978, 0.3347, 0.0132], ["C", 0.6622, 0.6677, 0.0138], ["C", 0.8319, 0.0016, 0.0129], ["C", 0.6637, 0.1671, 0.0122], ["C", 0.8293, 0.5023, 0.0124], ["C", 0.9982, 0.8357, 0.0131], ["C", 0.9965, 0.3318, 0.0131], ["Si", 0.1659, 0.6665, 0.0514], ["Si", 0.3325, 0.9997, 0.0515], ["Si", 0.1667, 0.1671, 0.0518], ["Si", 0.3324, 0.4997, 0.0518], ["Si", 0.4993, 0.8334, 0.0521], ["Si", 0.4998, 0.3335, 0.0519], ["Si", 0.666, 0.6667, 0.0522], ["Si", 0.8333, 0.0005, 0.0519], ["Si", 0.6663, 0.1668, 0.0515], ["Si", 0.8328, 0.5005, 0.0515], ["Si", 0.0001, 0.8337, 0.0517], ["Si", 0.9995, 0.3331, 0.0517], ["C", 0.1667, 0.5, 0.065], ["C", 0.3333, 0.8333, 0.065], ["C", 0.1667, 1.0, 0.065], ["C", 0.3333, 0.3333, 0.065], ["C", 0.5, 0.6667, 0.065], ["C", 0.5, 0.1667, 0.065], ["C", 0.6667, 0.5, 0.065], ["C", 0.8333, 0.8333, 0.065], ["C", 0.6667, 1.0, 0.065], ["C", 0.8333, 0.3333, 0.065], ["C", 0.0, 0.6667, 0.065], ["C", 0.0, 0.1667, 0.065], ["Si", 0.1667, 0.5, 0.1041], ["Si", 0.3333, 0.8333, 0.1041], ["Si", 0.1667, 1.0, 0.1041], ["Si", 0.3333, 0.3333, 0.1041], ["Si", 0.5, 0.6667, 0.1041], ["Si", 0.5, 0.1667, 0.1041], ["Si", 0.6667, 0.5, 0.1041], ["Si", 0.8333, 0.8333, 0.1041], ["Si", 0.6667, 1.0, 0.1041], ["Si", 0.8333, 0.3333, 0.1041], ["Si", 0.0, 0.6667, 0.1041], ["Si", 0.0, 0.1667, 0.1041], ["C", 0.1667, 0.6667, 0.1172], ["C", 0.3333, 0.0, 0.1172], ["C", 0.1667, 0.1667, 0.1172], ["C", 0.3333, 0.5, 0.1172], ["C", 0.5, 0.8333, 0.1172], ["C", 0.5, 0.3333, 0.1172], ["C", 0.6667, 0.6667, 0.1172], ["C", 0.8333, 0.0, 0.1172], ["C", 0.6667, 0.1667, 0.1172], ["C", 0.8333, 0.5, 0.1172], ["C", 0.0, 0.8333, 0.1172], ["C", 0.0, 0.3333, 0.1172], ["Si", 0.1667, 0.6667, 0.1562], ["Si", 0.3333, 0.0, 0.1562], ["Si", 0.1667, 0.1667, 0.1562], ["Si", 0.3333, 0.5, 0.1562], ["Si", 0.5, 0.8333, 0.1562], ["Si", 0.5, 0.3333, 0.1562], ["Si", 0.6667, 0.6667, 0.1562], ["Si", 0.8333, 0.0, 0.1562], ["Si", 0.6667, 0.1667, 0.1562], ["Si", 0.8333, 0.5, 0.1562], ["Si", 0.0, 0.8333, 0.1562], ["Si", 0.0, 0.3333, 0.1562], ["C", 1.0, 0.5, 0.1691], ["C", 0.1667, 0.8333, 0.1691], ["C", 0.0, 0.0, 0.1691], ["C", 0.1667, 0.3333, 0.1691], ["C", 0.3333, 0.6667, 0.1691], ["C", 0.3333, 0.1667, 0.1691], ["C", 0.5, 0.5, 0.1691], ["C", 0.6667, 0.8333, 0.1691], ["C", 0.5, 1.0, 0.1691], ["C", 0.6667, 0.3333, 0.1691], ["C", 0.8333, 0.6667, 0.1691], ["C", 0.8333, 0.1667, 0.1691], ["Si", 1.0, 0.5, 0.2082], ["Si", 0.1667, 0.8333, 0.2082], ["Si", 0.0, 0.0, 0.2082], ["Si", 0.1667, 0.3333, 0.2082], ["Si", 0.3333, 0.6667, 0.2082], ["Si", 0.3333, 0.1667, 0.2082], ["Si", 0.5, 0.5, 0.2082], ["Si", 0.6667, 0.8333, 0.2082], ["Si", 0.5, 1.0, 0.2082], ["Si", 0.6667, 0.3333, 0.2082], ["Si", 0.8333, 0.6667, 0.2082], ["Si", 0.8333, 0.1667, 0.2082], ["C", 0.1667, 0.6667, 0.2213], ["C", 0.3333, 0.0, 0.2213], ["C", 0.1667, 0.1667, 0.2213], ["C", 0.3333, 0.5, 0.2213], ["C", 0.5, 0.8333, 0.2213], ["C", 0.5, 0.3333, 0.2213], ["C", 0.6667, 0.6667, 0.2213], ["C", 0.8333, 0.0, 0.2213], ["C", 0.6667, 0.1667, 0.2213], ["C", 0.8333, 0.5, 0.2213], ["C", 0.0, 0.8333, 0.2213], ["C", 0.0, 0.3333, 0.2213], ["H", 0.1667, 0.6667, 0.2434], ["H", 0.3333, 0.0, 0.2434], ["H", 0.1667, 0.1667, 0.2434], ["H", 0.3333, 0.5, 0.2434], ["H", 0.5, 0.8333, 0.2434], ["H", 0.5, 0.3333, 0.2434], ["H", 0.6667, 0.6667, 0.2434], ["H", 0.8333, 0.0, 0.2434], ["H", 0.6667, 0.1667, 0.2434], ["H", 0.8333, 0.5, 0.2434], ["H", 0.0, 0.8333, 0.2434], ["H", 0.0, 0.3333, 0.2434], ["Mg", 0.8381, 0.3246, 0.6219], ["N", 0.172, 0.3314, 0.6035], ["Zn", 0.2845, 0.9895, 0.8864], ["O", 0.3461, 0.9973, 0.6485], ["O", 0.2209, 0.3583, 0.8086], ["Zn", 0.9143, 0.1397, 0.7714], ["O", 0.8692, 0.9847, 0.9163], ["O", 0.338, 0.6664, 0.9659], ["Mg", 0.9215, 0.8984, 0.7931], ["O", 0.3292, 0.9086, 0.7569], ["Zn", 0.3685, 0.541, 0.8316], ["Zn", 0.6406, 0.9176, 0.711], ["O", 0.854, 0.0047, 0.6495], ["Zn", 0.1641, 0.4473, 0.8879], ["Zn", 0.0971, 0.8134, 0.6807], ["Mg", 0.819, 0.6124, 0.7834], ["Zn", 0.7196, 0.4198, 0.9005], ["O", 0.8043, 0.9946, 0.8019], ["N", 0.8485, 0.4153, 0.7119], ["O", 0.1952, 0.1692, 0.6489], ["O", 0.7723, 0.8448, 0.7093], ["O", 0.2744, 0.5926, 0.8615], ["Zn", 0.0505, 0.3704, 0.798], ["Zn", 0.4845, 0.2993, 0.8642], ["O", 0.7128, 0.4356, 0.8044], ["Mg", 0.0458, 0.0908, 0.8926], ["O", 0.3807, 0.2132, 0.8033], ["Zn", 0.1461, 0.0967, 0.7315], ["O", 0.0323, 0.0567, 0.8522], ["O", 0.7132, 0.4248, 0.8608], ["Mg", 0.5421, 0.0194, 0.7615], ["Zn", 0.0099, 0.6048, 0.7254], ["Mg", 0.85, 0.8531, 0.623], ["N", 0.988, 0.5088, 0.6033], ["O", 0.2863, 0.281, 0.7422], ["Zn", 0.8185, 0.3324, 0.9464], ["Zn", 0.0545, 0.6639, 0.8944], ["N", 0.5752, 0.5255, 0.7095], ["O", 0.5168, 0.3791, 0.9062], ["O", 0.6702, 0.3328, 0.6002], ["Mg", 0.509, 0.6692, 0.9475], ["O", 0.4583, 0.8532, 0.6889], ["O", 0.0069, 0.0169, 0.9663], ["O", 0.2354, 0.7841, 0.8086], ["Zn", 0.4385, 0.3277, 0.7183], ["O", 0.7447, 0.7306, 0.7662], ["O", 0.1234, 0.9656, 0.8083], ["O", 0.4899, 0.4828, 0.8518], ["Mg", 0.1744, 0.0074, 0.6243], ["N", 0.5379, 0.712, 0.9072], ["Mg", 0.5166, 0.0497, 0.6751], ["Mg", 0.1971, 0.164, 0.825], ["Zn", 0.9233, 0.959, 0.6812], ["N", 0.6658, 0.8313, 0.6052], ["Zn", 0.8511, 0.0394, 0.8424], ["Mg", 0.908, 0.8353, 0.7362], ["O", 0.4833, 0.9809, 0.966], ["O", 0.1698, 0.6936, 0.6983], ["Mg", 0.3371, 0.0056, 0.818], ["Zn", 0.1551, 0.6522, 0.8382], ["Zn", 0.5812, 0.0958, 0.8748], ["Mg", 0.4821, 0.6601, 0.6192], ["Mg", 0.0237, 0.1829, 0.6307], ["N", 0.4174, 0.1005, 0.8577], ["O", 0.3847, 0.5635, 0.6547], ["Zn", 0.1432, 0.8332, 0.7767], ["Mg", 0.3137, 0.6659, 0.6761], ["Mg", 0.3145, 0.8167, 0.9442], ["O", 0.1551, 0.3306, 0.9653], ["Zn", 0.7367, 0.5047, 0.7084], ["Zn", 0.0006, 0.6746, 0.6193], ["O", 0.5142, 0.0162, 0.6009], ["O", 0.0768, 0.279, 0.9068], ["Mg", 0.4904, 0.3414, 0.9462], ["Mg", 0.9863, 0.1716, 0.9425], ["Zn", 0.573, 0.0759, 0.9337], ["Mg", 0.5686, 0.2438, 0.7935], ["O", 0.4789, 0.7247, 0.8103], ["O", 0.8212, 0.6686, 0.6009], ["Mg", 0.3391, 0.8635, 0.6181], ["O", 0.8254, 0.6888, 0.9664], ["O", 0.6617, 0.8322, 0.9671], ["Mg", 0.1474, 0.4843, 0.6217], ["Mg", 0.3212, 0.3159, 0.7799], ["N", 0.9805, 0.7, 0.7551], ["Mg", 0.3353, 0.3271, 0.6237], ["O", 0.1265, 0.785, 0.864], ["O", 0.449, 0.1689, 0.7001], ["O", 0.0113, 0.0027, 0.6013], ["N", 0.3188, 0.6772, 0.6048], ["O", 0.1607, 0.0191, 0.9088], ["Zn", 0.6354, 0.8111, 0.7817], ["Mg", 0.842, 0.2637, 0.6776], ["Zn", 0.6357, 0.2368, 0.7179], ["O", 0.6495, 0.3284, 0.9656], ["Mg", 0.6824, 0.5529, 0.8352], ["O", 0.646, 0.2275, 0.7576], ["Zn", 0.1531, 0.498, 0.9477], ["O", 0.6734, 0.1719, 0.6477], ["O", 0.5273, 0.0355, 0.8021], ["Mg", 0.0206, 0.8567, 0.8422], ["N", 0.0865, 0.9656, 0.7015], ["N", 0.6788, 0.9944, 0.8619], ["N", 0.1557, 0.8302, 0.963], ["O", 0.4942, 0.5008, 0.5997], ["O", 0.0013, 0.8063, 0.6464], ["O", 0.4148, 0.9261, 0.9091], ["Zn", 0.573, 0.9239, 0.8277], ["Mg", 0.8182, 0.3989, 0.8327], ["Zn", 0.5014, 0.4989, 0.6723], ["O", 0.1983, 0.6253, 0.9142], ["O", 0.7024, 0.231, 0.9122], ["O", 0.5279, 0.3787, 0.6457], ["Zn", 0.5201, 0.5477, 0.8915], ["N", 0.9843, 0.4887, 0.9641], ["O", 0.8399, 0.1684, 0.6007], ["O", 0.8851, 0.5862, 0.9137], ["Mg", 0.1743, 0.0122, 0.9475], ["O", 0.9924, 0.3447, 0.6499], ["Mg", 0.3418, 0.8235, 0.7229], ["O", 0.8461, 0.7303, 0.8207], ["Zn", 0.2655, 0.1004, 0.6777], ["Zn", 0.8587, 0.3285, 0.7504], ["Mg", 0.3678, 0.7751, 0.7831], ["Zn", 0.6937, 0.8931, 0.8946], ["Mg", 0.5132, 0.1808, 0.6251], ["O", 0.701, 0.1133, 0.7028], ["Zn", 0.6002, 0.6863, 0.7325], ["O", 0.3362, 0.1749, 0.9659], ["Mg", 0.3804, 0.7421, 0.8914], ["Zn", 0.6595, 0.4963, 0.6174], ["O", 0.8277, 0.1641, 0.9651], ["O", 0.0114, 0.4552, 0.8278], ["Zn", 0.8306, 0.8548, 0.9466], ["Mg", 0.6975, 0.0162, 0.6249], ["O", 0.4964, 0.5024, 0.9664], ["O", 0.3464, 0.1687, 0.601], ["N", 0.5223, 0.8158, 0.7484], ["O", 0.1706, 0.8515, 0.5995], ["Mg", 0.9703, 0.6563, 0.9493], ["O", 0.9898, 0.0215, 0.7585]]}, "structure_after_r2scan": {"lattice_angstrom": [[9.228, 5.328, 0.0], [-9.228, 5.328, 0.0], [0.0, 0.0, 48.364]], "sites_fractional": [["Si", 0.0004, 0.5029, 0.5679], ["Si", 0.169, 0.8361, 0.5655], ["Si", 0.004, 0.0024, 0.5674], ["Si", 0.1701, 0.3338, 0.5687], ["Si", 0.3304, 0.6677, 0.5695], ["Si", 0.3377, 0.1676, 0.5671], ["Si", 0.4987, 0.4995, 0.5655], ["Si", 0.6673, 0.8328, 0.5697], ["Si", 0.5067, 0.0029, 0.5667], ["Si", 0.6697, 0.3321, 0.5657], ["Si", 0.8314, 0.6669, 0.5659], ["Si", 0.8393, 0.1672, 0.5667], ["C", 0.166, 0.6679, 0.5538], ["C", 0.3373, 0.0014, 0.5536], ["C", 0.1699, 0.1658, 0.5539], ["C", 0.3333, 0.5022, 0.554], ["C", 0.5, 0.8328, 0.5547], ["C", 0.5021, 0.3334, 0.5536], ["C", 0.6659, 0.6669, 0.5537], ["C", 0.8349, 0.9985, 0.5544], ["C", 0.6712, 0.1673, 0.5534], ["C", 0.8327, 0.5011, 0.5534], ["C", 0.9998, 0.8332, 0.5538], ["C", 0.0025, 0.3355, 0.5542], ["Si", 0.1671, 0.6666, 0.5149], ["Si", 0.3344, 0.0004, 0.5146], ["Si", 0.1672, 0.1672, 0.515], ["Si", 0.3329, 0.5008, 0.5151], ["Si", 0.5001, 0.8328, 0.5154], ["Si", 0.5002, 0.3332, 0.5146], ["Si", 0.6666, 0.6673, 0.5147], ["Si", 0.8334, 0.9994, 0.5152], ["Si", 0.6676, 0.1666, 0.5145], ["Si", 0.8337, 0.5003, 0.5145], ["Si", 0.9998, 0.8334, 0.5146], ["Si", 0.001, 0.3341, 0.5152], ["C", 0.1667, 0.5, 0.5017], ["C", 0.3333, 0.8333, 0.5017], ["C", 0.1667, 1.0, 0.5017], ["C", 0.3333, 0.3333, 0.5017], ["C", 0.5, 0.6667, 0.5017], ["C", 0.5, 0.1667, 0.5017], ["C", 0.6667, 0.5, 0.5017], ["C", 0.8333, 0.8333, 0.5017], ["C", 0.6667, 1.0, 0.5017], ["C", 0.8333, 0.3333, 0.5017], ["C", 0.0, 0.6667, 0.5017], ["C", 0.0, 0.1667, 0.5017], ["Si", 0.1667, 0.5, 0.4625], ["Si", 0.3333, 0.8333, 0.4625], ["Si", 0.1667, 1.0, 0.4625], ["Si", 0.3333, 0.3333, 0.4625], ["Si", 0.5, 0.6667, 0.4625], ["Si", 0.5, 0.1667, 0.4625], ["Si", 0.6667, 0.5, 0.4625], ["Si", 0.8333, 0.8333, 0.4625], ["Si", 0.6667, 1.0, 0.4625], ["Si", 0.8333, 0.3333, 0.4625], ["Si", 0.0, 0.6667, 0.4625], ["Si", 0.0, 0.1667, 0.4625], ["C", 0.1667, 0.6667, 0.4495], ["C", 0.3333, 0.0, 0.4495], ["C", 0.1667, 0.1667, 0.4495], ["C", 0.3333, 0.5, 0.4495], ["C", 0.5, 0.8333, 0.4495], ["C", 0.5, 0.3333, 0.4495], ["C", 0.6667, 0.6667, 0.4495], ["C", 0.8333, 0.0, 0.4495], ["C", 0.6667, 0.1667, 0.4495], ["C", 0.8333, 0.5, 0.4495], ["C", 0.0, 0.8333, 0.4495], ["C", 0.0, 0.3333, 0.4495], ["Si", 0.1667, 0.6667, 0.4104], ["Si", 0.3333, 0.0, 0.4104], ["Si", 0.1667, 0.1667, 0.4104], ["Si", 0.3333, 0.5, 0.4104], ["Si", 0.5, 0.8333, 0.4104], ["Si", 0.5, 0.3333, 0.4104], ["Si", 0.6667, 0.6667, 0.4104], ["Si", 0.8333, 0.0, 0.4104], ["Si", 0.6667, 0.1667, 0.4104], ["Si", 0.8333, 0.5, 0.4104], ["Si", 0.0, 0.8333, 0.4104], ["Si", 0.0, 0.3333, 0.4104], ["C", 1.0, 0.5, 0.3975], ["C", 0.1667, 0.8333, 0.3975], ["C", 0.0, 0.0, 0.3975], ["C", 0.1667, 0.3333, 0.3975], ["C", 0.3333, 0.6667, 0.3975], ["C", 0.3333, 0.1667, 0.3975], ["C", 0.5, 0.5, 0.3975], ["C", 0.6667, 0.8333, 0.3975], ["C", 0.5, 1.0, 0.3975], ["C", 0.6667, 0.3333, 0.3975], ["C", 0.8333, 0.6667, 0.3975], ["C", 0.8333, 0.1667, 0.3975], ["Si", 1.0, 0.5, 0.3584], ["Si", 0.1667, 0.8333, 0.3584], ["Si", 0.0, 0.0, 0.3584], ["Si", 0.1667, 0.3333, 0.3584], ["Si", 0.3333, 0.6667, 0.3584], ["Si", 0.3333, 0.1667, 0.3584], ["Si", 0.5, 0.5, 0.3584], ["Si", 0.6667, 0.8333, 0.3584], ["Si", 0.5, 1.0, 0.3584], ["Si", 0.6667, 0.3333, 0.3584], ["Si", 0.8333, 0.6667, 0.3584], ["Si", 0.8333, 0.1667, 0.3584], ["C", 0.1667, 0.6667, 0.3453], ["C", 0.3333, 0.0, 0.3453], ["C", 0.1667, 0.1667, 0.3453], ["C", 0.3333, 0.5, 0.3453], ["C", 0.5, 0.8333, 0.3453], ["C", 0.5, 0.3333, 0.3453], ["C", 0.6667, 0.6667, 0.3453], ["C", 0.8333, 0.0, 0.3453], ["C", 0.6667, 0.1667, 0.3453], ["C", 0.8333, 0.5, 0.3453], ["C", 0.0, 0.8333, 0.3453], ["C", 0.0, 0.3333, 0.3453], ["H", 0.1667, 0.6667, 0.3232], ["H", 0.3333, 0.0, 0.3232], ["H", 0.1667, 0.1667, 0.3232], ["H", 0.3333, 0.5, 0.3232], ["H", 0.5, 0.8333, 0.3232], ["H", 0.5, 0.3333, 0.3232], ["H", 0.6667, 0.6667, 0.3232], ["H", 0.8333, 0.0, 0.3232], ["H", 0.6667, 0.1667, 0.3232], ["H", 0.8333, 0.5, 0.3232], ["H", 0.0, 0.8333, 0.3232], ["H", 0.0, 0.3333, 0.3232], ["Si", 0.996, 0.4967, 0.999], ["Si", 0.1638, 0.8309, 0.9978], ["Si", 0.0018, 0.0021, 0.0003], ["Si", 0.1642, 0.3321, 0.999], ["Si", 0.3334, 0.6662, 0.0003], ["Si", 0.3337, 0.167, 0.9995], ["Si", 0.4982, 0.4987, 0.9999], ["Si", 0.6652, 0.8337, 0.0004], ["Si", 0.4976, 0.9987, 0.9996], ["Si", 0.6634, 0.3328, 0.9994], ["Si", 0.8289, 0.6699, 1.0], ["Si", 0.8314, 0.1646, 0.9991], ["C", 0.1648, 0.6637, 0.0124], ["C", 0.3309, 0.9983, 0.0125], ["C", 0.1671, 0.1675, 0.0128], ["C", 0.3308, 0.4981, 0.0127], ["C", 0.4984, 0.8331, 0.0132], ["C", 0.4984, 0.3327, 0.013], ["C", 0.6625, 0.6658, 0.0135], ["C", 0.8329, 0.9995, 0.0127], ["C", 0.6651, 0.1657, 0.0122], ["C", 0.8301, 0.5006, 0.0123], ["C", 0.9986, 0.8335, 0.0129], ["C", 0.9971, 0.33, 0.0129], ["Si", 0.1665, 0.6666, 0.0515], ["Si", 0.3328, 0.9997, 0.0515], ["Si", 0.1671, 0.1672, 0.0518], ["Si", 0.3328, 0.4997, 0.0518], ["Si", 0.4998, 0.8333, 0.052], ["Si", 0.5, 0.3334, 0.0519], ["Si", 0.6662, 0.6666, 0.0521], ["Si", 0.8336, 0.0003, 0.0518], ["Si", 0.6666, 0.1667, 0.0515], ["Si", 0.833, 0.5004, 0.0515], ["Si", 0.0004, 0.8337, 0.0517], ["Si", 0.9997, 0.3332, 0.0517], ["C", 0.1667, 0.5, 0.065], ["C", 0.3333, 0.8333, 0.065], ["C", 0.1667, 1.0, 0.065], ["C", 0.3333, 0.3333, 0.065], ["C", 0.5, 0.6667, 0.065], ["C", 0.5, 0.1667, 0.065], ["C", 0.6667, 0.5, 0.065], ["C", 0.8333, 0.8333, 0.065], ["C", 0.6667, 1.0, 0.065], ["C", 0.8333, 0.3333, 0.065], ["C", 0.0, 0.6667, 0.065], ["C", 0.0, 0.1667, 0.065], ["Si", 0.1667, 0.5, 0.1041], ["Si", 0.3333, 0.8333, 0.1041], ["Si", 0.1667, 1.0, 0.1041], ["Si", 0.3333, 0.3333, 0.1041], ["Si", 0.5, 0.6667, 0.1041], ["Si", 0.5, 0.1667, 0.1041], ["Si", 0.6667, 0.5, 0.1041], ["Si", 0.8333, 0.8333, 0.1041], ["Si", 0.6667, 1.0, 0.1041], ["Si", 0.8333, 0.3333, 0.1041], ["Si", 0.0, 0.6667, 0.1041], ["Si", 0.0, 0.1667, 0.1041], ["C", 0.1667, 0.6667, 0.1172], ["C", 0.3333, 0.0, 0.1172], ["C", 0.1667, 0.1667, 0.1172], ["C", 0.3333, 0.5, 0.1172], ["C", 0.5, 0.8333, 0.1172], ["C", 0.5, 0.3333, 0.1172], ["C", 0.6667, 0.6667, 0.1172], ["C", 0.8333, 0.0, 0.1172], ["C", 0.6667, 0.1667, 0.1172], ["C", 0.8333, 0.5, 0.1172], ["C", 0.0, 0.8333, 0.1172], ["C", 0.0, 0.3333, 0.1172], ["Si", 0.1667, 0.6667, 0.1562], ["Si", 0.3333, 0.0, 0.1562], ["Si", 0.1667, 0.1667, 0.1562], ["Si", 0.3333, 0.5, 0.1562], ["Si", 0.5, 0.8333, 0.1562], ["Si", 0.5, 0.3333, 0.1562], ["Si", 0.6667, 0.6667, 0.1562], ["Si", 0.8333, 0.0, 0.1562], ["Si", 0.6667, 0.1667, 0.1562], ["Si", 0.8333, 0.5, 0.1562], ["Si", 0.0, 0.8333, 0.1562], ["Si", 0.0, 0.3333, 0.1562], ["C", 1.0, 0.5, 0.1691], ["C", 0.1667, 0.8333, 0.1691], ["C", 0.0, 0.0, 0.1691], ["C", 0.1667, 0.3333, 0.1691], ["C", 0.3333, 0.6667, 0.1691], ["C", 0.3333, 0.1667, 0.1691], ["C", 0.5, 0.5, 0.1691], ["C", 0.6667, 0.8333, 0.1691], ["C", 0.5, 1.0, 0.1691], ["C", 0.6667, 0.3333, 0.1691], ["C", 0.8333, 0.6667, 0.1691], ["C", 0.8333, 0.1667, 0.1691], ["Si", 1.0, 0.5, 0.2082], ["Si", 0.1667, 0.8333, 0.2082], ["Si", 0.0, 0.0, 0.2082], ["Si", 0.1667, 0.3333, 0.2082], ["Si", 0.3333, 0.6667, 0.2082], ["Si", 0.3333, 0.1667, 0.2082], ["Si", 0.5, 0.5, 0.2082], ["Si", 0.6667, 0.8333, 0.2082], ["Si", 0.5, 1.0, 0.2082], ["Si", 0.6667, 0.3333, 0.2082], ["Si", 0.8333, 0.6667, 0.2082], ["Si", 0.8333, 0.1667, 0.2082], ["C", 0.1667, 0.6667, 0.2213], ["C", 0.3333, 0.0, 0.2213], ["C", 0.1667, 0.1667, 0.2213], ["C", 0.3333, 0.5, 0.2213], ["C", 0.5, 0.8333, 0.2213], ["C", 0.5, 0.3333, 0.2213], ["C", 0.6667, 0.6667, 0.2213], ["C", 0.8333, 0.0, 0.2213], ["C", 0.6667, 0.1667, 0.2213], ["C", 0.8333, 0.5, 0.2213], ["C", 0.0, 0.8333, 0.2213], ["C", 0.0, 0.3333, 0.2213], ["H", 0.1667, 0.6667, 0.2434], ["H", 0.3333, 0.0, 0.2434], ["H", 0.1667, 0.1667, 0.2434], ["H", 0.3333, 0.5, 0.2434], ["H", 0.5, 0.8333, 0.2434], ["H", 0.5, 0.3333, 0.2434], ["H", 0.6667, 0.6667, 0.2434], ["H", 0.8333, 0.0, 0.2434], ["H", 0.6667, 0.1667, 0.2434], ["H", 0.8333, 0.5, 0.2434], ["H", 0.0, 0.8333, 0.2434], ["H", 0.0, 0.3333, 0.2434], ["Mg", 0.839, 0.3186, 0.6219], ["N", 0.1763, 0.3272, 0.6031], ["Zn", 0.3023, 0.9797, 0.8861], ["O", 0.351, 0.99, 0.6487], ["O", 0.2385, 0.3419, 0.8081], ["Zn", 0.9298, 0.1231, 0.7715], ["O", 0.8778, 0.9756, 0.9157], ["O", 0.3421, 0.6657, 0.9656], ["Mg", 0.9374, 0.8819, 0.7926], ["O", 0.3436, 0.8921, 0.7554], ["Zn", 0.3874, 0.5278, 0.8318], ["Zn", 0.655, 0.9004, 0.7088], ["O", 0.8599, 0.999, 0.6499], ["Zn", 0.1793, 0.4347, 0.8882], ["Zn", 0.1121, 0.8028, 0.68], ["Mg", 0.8362, 0.5948, 0.7835], ["Zn", 0.7353, 0.4134, 0.9012], ["O", 0.8231, 0.9813, 0.8014], ["N", 0.8635, 0.3954, 0.7118], ["O", 0.1999, 0.1632, 0.6491], ["O", 0.7869, 0.8285, 0.708], ["O", 0.2903, 0.5773, 0.8609], ["Zn", 0.0685, 0.3518, 0.7976], ["Zn", 0.4993, 0.2856, 0.8654], ["O", 0.7312, 0.4162, 0.8044], ["Mg", 0.0561, 0.0745, 0.8922], ["O", 0.3961, 0.1938, 0.8011], ["Zn", 0.1625, 0.0841, 0.7309], ["O", 0.0486, 0.0411, 0.8515], ["O", 0.73, 0.4052, 0.8612], ["Mg", 0.5581, 0.0026, 0.7598], ["Zn", 0.027, 0.5872, 0.7242], ["Mg", 0.8515, 0.8473, 0.623], ["N", 0.9889, 0.5044, 0.603], ["O", 0.298, 0.2729, 0.7412], ["Zn", 0.8214, 0.3276, 0.9474], ["Zn", 0.0644, 0.6543, 0.8943], ["N", 0.5936, 0.5121, 0.7098], ["O", 0.5288, 0.3678, 0.9058], ["O", 0.6734, 0.3278, 0.6], ["Mg", 0.5122, 0.6642, 0.9475], ["O", 0.4702, 0.8382, 0.6873], ["O", 0.0097, 0.0125, 0.9659], ["O", 0.2493, 0.7656, 0.8075], ["Zn", 0.4525, 0.3152, 0.7178], ["O", 0.764, 0.7157, 0.7659], ["O", 0.1392, 0.9486, 0.8075], ["O", 0.5091, 0.47, 0.8514], ["Mg", 0.1775, 0.0041, 0.6237], ["N", 0.5477, 0.7021, 0.9069], ["Mg", 0.5241, 0.0379, 0.675], ["Mg", 0.2177, 0.1482, 0.8247], ["Zn", 0.938, 0.9475, 0.68], ["N", 0.6663, 0.827, 0.6049], ["Zn", 0.8693, 0.0276, 0.8424], ["Mg", 0.9243, 0.8222, 0.7349], ["O", 0.4867, 0.9826, 0.9659], ["O", 0.1838, 0.6794, 0.6967], ["Mg", 0.3513, 0.9862, 0.8174], ["Zn", 0.1716, 0.6357, 0.8377], ["Zn", 0.6002, 0.0913, 0.8746], ["Mg", 0.4864, 0.6526, 0.619], ["Mg", 0.0273, 0.1753, 0.6306], ["N", 0.4315, 0.088, 0.8564], ["O", 0.3998, 0.5475, 0.6542], ["Zn", 0.1585, 0.8161, 0.7759], ["Mg", 0.3263, 0.65, 0.6747], ["Mg", 0.3233, 0.8196, 0.945], ["O", 0.1547, 0.3275, 0.9651], ["Zn", 0.7567, 0.4924, 0.7099], ["Zn", 0.0028, 0.6714, 0.619], ["O", 0.5153, 0.0116, 0.6009], ["O", 0.0904, 0.263, 0.9058], ["Mg", 0.4938, 0.3363, 0.9462], ["Mg", 0.9905, 0.1657, 0.9421], ["Zn", 0.5885, 0.0672, 0.9339], ["Mg", 0.5855, 0.2244, 0.7933], ["O", 0.4975, 0.7099, 0.8096], ["O", 0.8246, 0.6665, 0.6009], ["Mg", 0.3417, 0.8588, 0.6181], ["O", 0.825, 0.6824, 0.9662], ["O", 0.6629, 0.8302, 0.9667], ["Mg", 0.1446, 0.4761, 0.6214], ["Mg", 0.3385, 0.3016, 0.7789], ["N", 0.9944, 0.6808, 0.754], ["Mg", 0.3421, 0.3269, 0.6248], ["O", 0.1432, 0.7684, 0.863], ["O", 0.4593, 0.1546, 0.7001], ["O", 0.0125, 0.9997, 0.6014], ["N", 0.3192, 0.6694, 0.6052], ["O", 0.1717, 0.002, 0.908], ["Zn", 0.653, 0.7948, 0.7812], ["Mg", 0.8488, 0.2461, 0.6771], ["Zn", 0.6488, 0.2243, 0.7178], ["O", 0.6529, 0.3264, 0.9654], ["Mg", 0.701, 0.5338, 0.8353], ["O", 0.6667, 0.2113, 0.7574], ["Zn", 0.1585, 0.4974, 0.9482], ["O", 0.6788, 0.164, 0.6477], ["O", 0.5383, 0.0106, 0.8005], ["Mg", 0.0367, 0.8408, 0.8418], ["N", 0.0995, 0.9529, 0.7009], ["N", 0.6971, 0.9893, 0.8608], ["N", 0.1573, 0.8244, 0.9629], ["O", 0.4972, 0.4955, 0.5997], ["O", 0.0064, 0.8015, 0.6468], ["O", 0.4271, 0.9146, 0.9091], ["Zn", 0.5902, 0.9083, 0.8274], ["Mg", 0.8339, 0.376, 0.8332], ["Zn", 0.5228, 0.4911, 0.6726], ["O", 0.2023, 0.6073, 0.9128], ["O", 0.7164, 0.222, 0.9119], ["O", 0.5359, 0.3675, 0.6453], ["Zn", 0.5355, 0.5391, 0.8913], ["N", 0.988, 0.4885, 0.9638], ["O", 0.843, 0.1648, 0.6005], ["O", 0.8926, 0.5935, 0.9122], ["Mg", 0.1776, 0.0069, 0.9472], ["O", 0.9973, 0.3373, 0.6492], ["Mg", 0.3567, 0.8054, 0.7219], ["O", 0.863, 0.7124, 0.8202], ["Zn", 0.2747, 0.0908, 0.6771], ["Zn", 0.8784, 0.3161, 0.7501], ["Mg", 0.3886, 0.7653, 0.7831], ["Zn", 0.7029, 0.8827, 0.8938], ["Mg", 0.5172, 0.1762, 0.6252], ["O", 0.7068, 0.0957, 0.7023], ["Zn", 0.6158, 0.6725, 0.7324], ["O", 0.3362, 0.1713, 0.9657], ["Mg", 0.3872, 0.7285, 0.8914], ["Zn", 0.6633, 0.4907, 0.6167], ["O", 0.8302, 0.1601, 0.9649], ["O", 0.0276, 0.439, 0.8264], ["Zn", 0.8319, 0.8484, 0.9469], ["Mg", 0.7016, 0.012, 0.6245], ["O", 0.4967, 0.4969, 0.9661], ["O", 0.3482, 0.1658, 0.6011], ["N", 0.5373, 0.7983, 0.7474], ["O", 0.1729, 0.8467, 0.5996], ["Mg", 0.9705, 0.6542, 0.9487], ["O", 0.005, 0.0074, 0.758]]}, "definitions": "The barrier for holes is the channel's valence edge less the insulator's, and that for electrons is the insulator's conduction edge less the channel's. By our own rule, the glass's valence edge passes over one filled level for every 20 anions, which in oxides usually puts it 0.2 to 0.7 eV under the highest, and with nitrogen can put it further. Its conduction edge passes over up to as many empty levels that are spread over fewer than ten atoms.", "notes_on_the_results": {"why_null": "On GaN, this method put the conduction edge about 3 eV too low for MgO, and 1.5 eV too high for an oxide of Al and Ti, so it gives no barrier for electrons for insulators like those. Most of this design's stacks have no gap, so charge can cross their interfaces and pin the line-up. The mean barriers are left null, as are those of each stack with no gap."}, "run_times": ["r²SCAN and HSE06 on the channel's crystal (8 atoms): 8 s on 16 vCPUs (Intel Xeon).", "melt, quench and vibrations of the glass with PET-MAD, 6 runs (141 atoms): 3,472 to 3,669 s each on 4 vCPUs (AMD EPYC).", "r²SCAN relaxation of the glass in the DFT code, 6 runs (141 atoms): 331 to 997 s each on 16 vCPUs (AMD EPYC, Intel Xeon).", "levels of the glass in the DFT code, once with HSE06 and twice with dielectric-dependent PBE0, 6 runs (141 atoms): 510 to 981 s each on 16 vCPUs (AMD EPYC, Intel Xeon).", "melt and quench of the insulator on the channel with PET-MAD, 10 runs (309 atoms): 770 to 2,402 s each on 16 vCPUs (AMD EPYC, Intel Xeon).", "r²SCAN relaxation of the stack in the DFT code, 10 runs (405 atoms): 262 to 805 s each on 16 vCPUs (AMD EPYC, Intel Xeon)."]}